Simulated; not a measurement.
{"formula": "KLiSb2Se4", "space_group": "Cmcm", "property": "electric field gradients and quadrupole couplings", "method": {"name": "r²SCAN+rVV10", "program": "dft", "known_error": "In our tests on 74 crystals, 83 quadrupole couplings of various elements lay typically 10% from the measured ones, and within 25% four times in five, though small ones can be far off."}, "notes": ["The gradients are for atoms at rest. Vzz is the tensor's principal value of largest size. A coupling is the size of eQVzz/h, for the isotope's tabulated quadrupole moment Q (Stone, IAEA, INDC(NDS)-0833, 2021). A site's number counts its element's sites in the structure's order.", "Spin–orbit coupling is left out, which can move the gradients at and beside Sb. In our tests it moved some heavy elements' by next to nothing, and Bi's in Bi₂Se₃ by over half.", "The remaining notes are on the crystal's structure and ground state.", "The ground state's two gaps alone don't show whether spin–orbit coupling has inverted the bands.", "With spin–orbit coupling a gap in r²SCAN+rVV10 is usually too narrow, unless the bands are inverted, so it needn't be nearer the real one than the gap without."], "caution": "Some of these results are doubtful; see the notes after them.", "values": {"sites": {"K": {"Vzz_1e21_V_per_m2": 0.81, "asymmetry": 0.21, "isotope": "39K", "quadrupole_coupling_size_MHz": 1.18, "highest_NQR_line_MHz": 0.593}, "Li": {"Vzz_1e21_V_per_m2": -0.093, "asymmetry": 0.95, "isotope": "7Li", "quadrupole_coupling_size_MHz": 0.09, "highest_NQR_line_MHz": 0.052}, "Sb": {"Vzz_1e21_V_per_m2": 1.75, "asymmetry": 0.46, "Vzz_axis": "towards a neighbouring Se", "isotope": "121Sb", "quadrupole_coupling_size_MHz": 22.9, "highest_NQR_line_MHz": 6.62}, "Se1": {"Vzz_1e21_V_per_m2": -28.0, "asymmetry": 0.09}, "Se2": {"Vzz_1e21_V_per_m2": 29.5, "asymmetry": 0.28}, "Se3": {"Vzz_1e21_V_per_m2": -7.07, "asymmetry": 0.48}}}, "structure": {"cell": {"a": 4.144, "b": 13.835, "c": 14.585}, "sites": [["K", "4c", 0, 0.1091, 0.25], ["Li", "4c", 0, 0.8397, 0.25], ["Sb", "8f", 0, 0.3663, 0.0637], ["Se", "4a", 0, 0, 0], ["Se", "4c", 0, 0.4323, 0.25], ["Se", "8f", 0, 0.267, 0.6097]], "relaxed_in": "r²SCAN+rVV10", "starting_structure": "a calculated one from the Alexandria database"}, "ground_state": {"method": "r²SCAN+rVV10", "program": "dft", "energy_above_hull_meV_per_atom": 34, "magnetic_order": "none"}, "notes_on_the_results": {"notes": ["By Löwdin's projections, Sb's p orbital along the axis of Vzz holds 0.79 electrons, and the two across it 0.81 each on average. These counts move charge from anions to cations, so they compare only between sites with like neighbours, and to about 0.03 electron. In our tests an imbalance of under 0.2 electron followed the gradient poorly.", "Where the asymmetry is near 1, Vzz's sign and axis say little.", "The remaining notes are on the crystal's structure and ground state.", "In r²SCAN+rVV10, a gap as narrow as this crystal's is often half the real one, or less."]}, "run_times": {"this_property": ["r²SCAN+rVV10 single point with electric field gradients (16 atoms, 96 k-points): 15 s on 16 vCPUs (Intel Xeon).", "r²SCAN+rVV10 single point (16 atoms, 96 k-points): 20 s on 16 vCPUs (Intel Xeon).", "Together these used 9.3 vCPU-minutes."]}}